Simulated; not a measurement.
{"formula": "Y4BiTe3", "space_group": "Cmmm", "property": "Bader charges", "method": {"name": "r²SCAN+rVV10, with Bader's analysis of the density", "program": "our DFT code", "known_error": "In our tests on over 100 crystals, our DFT code's and VASP's mean charges of an element differed by 0.01 e in the median, and by about 0.3 e at most, in perchlorates, where our DFT code's match a calculation with all the electrons."}, "notes": ["A Bader charge is not an oxidation state: in a salt it's usually smaller, and in an alloy it also counts how the atoms share the space.", "Our own script averages the atoms' charges, and gives any maximum of the density on a bond between two like atoms of a non-metal or metalloid to those atoms.", "Electrons between the atoms, as in an electride, count as an atom's unless the density has a maximum there.", "The values leave out spin–orbit coupling."], "values": {"mean_charges_e": {"Y": 1.65, "Bi": -1.8, "Te": -1.6}, "mean_basin_volumes_Å3": {"Y": 17.3, "Bi": 43.2, "Te": 41.1}}, "structure": {"cell": {"a": 8.721, "b": 12.363, "c": 4.372}, "sites": [["Y", "4g", 0.25, 0, 0], ["Y", "4j", 0, 0.2495, 0.5], ["Bi", "2c", 0.5, 0, 0.5], ["Te", "2d", 0, 0, 0.5], ["Te", "4e", 0.25, 0.25, 0]], "relaxed_in": "r²SCAN+rVV10", "starting_structure": "a calculated one from the Alexandria database"}, "ground_state": {"method": "r²SCAN+rVV10", "program": "our DFT code", "energy_above_hull_meV_per_atom": 18, "magnetic_order": "none"}, "run_times": {"this_property": ["Our DFT code, r²SCAN+rVV10 single point with Bader charges (8 atoms, 384 k-points): 10 s on 16 vCPUs (AMD EPYC)."]}}